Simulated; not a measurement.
{"what": "The least recoil energy that knocks SiCl(NH₂) off a surface, as in sputtering and in the ion step of plasma atomic layer etching", "surface": "a rearranged form of amorphous Si₃N₄ with NH₂ and NH, then modified (added HCl: 4 in the cell, or 3.4 per nm²)", "kick": "It's given to the group SiCl(NH₂), led by its Si, along the outward normal. All its atoms get the same velocity, whereas a real collision usually hits one. Of a recoil of the Si alone, only 35% would be the motion of the group as a whole, so its threshold could be quite different.", "series": "Other records change the material, its ending, the modifier, its coverage, the kicked atoms or the angle.", "method": "Born–Oppenheimer molecular dynamics in plane-wave PAW DFT, with r²SCAN in VASP, a cutoff of 400 eV and no dipole correction. It has Γ alone, Gaussian smearing of 0.08 eV, whose free energy it follows, and the PAW files Cl, H, N and Si.", "search": "The kicked atoms are given one common velocity, and the rest start still, at 0 K. Velocity Verlet moves them on VASP's forces, with no thermostat and a time step that keeps each move under about 0.1 Å. As bonds stretch, the electrons are solved again from spin-polarised starts, and a lower state is taken. A trial near the threshold then goes back to about where that state became the lower. The energy that it still gains is added to the outward motion of the kicked atoms and their ligands. A trial ends once the leading atom has turned back, or has come clear, with whatever it carries, by 2.5 Å more than the covalent radii's sum and at least 4 Å, or by 0.8 Å less once it's over the whole slab and pulled by under 0.2 eV/Å. One that does neither in 1.6 ps or 700 steps, or that nears the slab's next image, counts as not leaving. One that is clear counts as leaving if it has energy to spare. That is its kinetic energy along the normal, less the binding that remains and the numerical drift of the total energy, of which a hot molecule, or one with atoms that weren't kicked, is charged only its rise's share. The binding comes from the slab and the fragment calculated apart, each neutral and as it stands. Kicks are tried until one that takes it off and one that doesn't lie within 6%. That assumes that a stronger kick never does less, which can fail where the atom runs into others or can take them with it. Where that seemed likely, a weaker kick was tried too.", "limits": "This is one site and one direction, and counts only the first flight. What leaves is taken to be neutral, and the electrons stay in their lowest state that was found. Their total spin is free to change, which a real flight may be too quick for, and would then cost more. There are no vibrations, which would spread the threshold, and no spin–orbit coupling, which would lower it for a heavy open-shell atom. It isn't the ion energy at which sputtering begins, since an ion passes on only part of its energy, and that has to be turned outwards.", "check_against_measurements": "Three thresholds in r²SCAN were checked against electron-beam damage. A threshold's largest part is the energy to free an atom, which was checked by 24 elements' cohesive energies, without zero-point or spin–orbit terms. In r²SCAN those are a mean of 0.36 eV (6%) off, and the differences between elements 0.51 eV (25%), of which 94% have the right sign. The three thresholds meet the marks that were set beforehand, and those differences miss theirs, of 20%. Neither check has a surface of this sort, so it's unchecked.", "slab": "Cl₄H₃₂N₄₆Si₃₁, over 116 Å². The slab was cut from a glass that learned NEP potentials quenched from the melt, and that r²SCAN+rVV10 relaxed to zero stress. Its lower part is held, and the cut bonds there are capped with H. The learned PET-MAD-S 1.6 annealed both the glass and the slab's top, and r²SCAN+rVV10 then chose among several forms. This is one patch of 1.2 nm² of one glass, whose sites differ from each other and from other patches'. Its top has tetrahedra that share an edge, which may be unusually reactive. All that, and any count in its name, describes the surface as it was first made. A further search with nothing added, on learned potentials and then in DFT, found a rearranged form, which is the start here. Its energy against the first, in eV a cell, is -0.89 in r²SCAN+rVV10, -1.07 in RPBE and -0.80 in rev-vdW-DF2. Back bonds broken: 3 Si–N. New ones: 2 Si–N. It has 2 more NH and 1 fewer NH₂. Pairs of tetrahedra that share an edge, which may be unusually reactive: 6, against 5 at first. A real surface needn't have this form. The modified layer is the lowest, in r²SCAN+rVV10 in our DFT code, of those that learned potentials proposed after 5,810 trial structures. A plasma leaves a layer that is less ordered, and often thicker. Its lattice is r²SCAN+rVV10's, from our DFT code. Its free atoms were relaxed in r²SCAN in VASP, to a largest force of 0.03 eV/Å.", "threshold_in_r²SCAN": {"eV": 17.3, "between_eV": [17.03, 17.62], "found": "as the middle of those two kicks, to within 1.7%", "the_Si_leaves_just_above_it_as": "SiCl(NH₂)", "ratio_to_the_frozen_removal_energy": 2.13}, "doubts": ["Some of these results are doubtful; see the notes after them."], "the_kicked_atoms": {"about": "In r²SCAN, before the kick. Bonds are judged by distance, up to 1.25 times the covalent radii's sum, but none is counted between a compound's cations, and only one for an H on a non-metal. Bader's charges scatter by about 0.1 e between like atoms.", "kicked_mass_Da": 79.6, "depth_of_the_Si_under_the_highest_atom_Å": 1.89, "bonds_to_the_rest_Å": {"Si–N": [1.7, 1.71]}, "bonds_within_the_group_Å": {"Si–N": [1.73], "Si–Cl": [2.09], "N–H": [1.01, 1.02]}, "Bader_charges_e": {"the_kicked_Si": 3.03, "the_whole_group": 1.53, "mean_of_the_atoms_that_hold_it": {"N": -2.15}}, "the_slab's_gap_on_these_k_points_eV": 4.45}, "frozen_removal_energy": {"about": "The energy to take the kicked atoms far away with every atom frozen, theirs and the slab's, as single points on the r²SCAN structure. The slab and the free atoms are each neutral, and each the lowest that a few starting spins led to. The other methods start from r²SCAN's electronic states, and only rVV10 has long-range dispersion. Nothing relaxes, so it's more than a desorption energy.", "eV": {"r²SCAN": 8.12, "r²SCAN+rVV10": 8.52, "PBEsol": 8.3, "RPBE": 6.65, "HSE06": 8.03}, "the_methods": "agree that it costs energy", "spread_eV": 1.87, "spread_%_of_r²SCAN's": 23.1, "moments_in_r²SCAN_μB": {"free SiCl(NH₂)": 0, "the slab that is left": 2.0}}, "trials_in_r²SCAN": [{"kick_eV": 11.67, "outcome": "the Si turned back", "kicked_atoms_that_tore_off_the_Si": ["Cl"], "after_fs": 87, "steps_calculated": 58, "highest_rise_of_the_group's_centre_Å": 1.82, "drift_of_the_total_energy_%_of_the_kick": 1.6}, {"kick_eV": 14.59, "outcome": "the Si turned back", "kicked_atoms_that_tore_off_the_Si": ["Cl"], "after_fs": 87, "steps_calculated": 58, "highest_rise_of_the_group's_centre_Å": 2.1, "drift_of_the_total_energy_%_of_the_kick": 1.4}, {"kick_eV": 15.9, "outcome": "the Si turned back", "kicked_atoms_that_tore_off_the_Si": ["Cl"], "after_fs": 96, "steps_calculated": 65, "highest_rise_of_the_group's_centre_Å": 2.27, "gained_by_changes_of_spin_state_eV": 0.02, "drift_of_the_total_energy_%_of_the_kick": 1.3}, {"kick_eV": 17.03, "outcome": "the Si turned back", "kicked_atoms_that_tore_off_the_Si": ["Cl"], "others_that_flew_clear_and_were_taken_out": ["Cl, with 2.48 eV along the normal"], "after_fs": 125, "steps_calculated": 98, "highest_rise_of_the_group's_centre_Å": 3.17, "gained_by_changes_of_spin_state_eV": 0.04, "drift_of_the_total_energy_%_of_the_kick": 1.0}, {"kick_eV": 17.62, "outcome": "SiCl(NH₂) leaves", "after_fs": 140, "steps_calculated": 116, "highest_rise_of_the_group's_centre_Å": 4.86, "kinetic_energy_along_the_normal_eV": 3.12, "binding_that_remains_eV": 0.0, "spare_eV": 3.0, "gained_by_changes_of_spin_state_eV": 0.02, "drift_of_the_total_energy_%_of_the_kick": 1.4}, {"kick_eV": 18.24, "outcome": "SiCl(NH₂) leaves", "after_fs": 103, "steps_calculated": 90, "highest_rise_of_the_group's_centre_Å": 4.17, "kinetic_energy_along_the_normal_eV": 4.55, "binding_that_remains_eV": -0.01, "spare_eV": 4.44, "gained_by_changes_of_spin_state_eV": 0.01, "drift_of_the_total_energy_%_of_the_kick": 1.2}], "the_slowest_flight_that_left": {"about": "In r²SCAN, after the kick of 17.62 eV. The rise, the kinetic energy and the pull are along the normal, for the centre of mass of the kicked atoms with any ligands that hung on them, less any that have broken away. Their moment is that within the PAW spheres, which hold only part of it.", "columns": ["fs", "rise_Å", "kinetic_energy_eV", "the_cell's_potential_energy_eV", "pull_back_eV_per_Å", "moment_μB"], "rows": [[8.23, 0.52, 15.16, 2.22, 7.4, 0.0], [16.82, 1.01, 11.29, 5.15, 8.1, 0.0], [27.31, 1.51, 7.44, 8.08, 7.19, 0.0], [40.81, 2.02, 4.8, 10.44, 3.58, 0.43], [56.99, 2.52, 3.61, 11.6, 1.0, 0.27], [74.47, 3.03, 3.35, 11.09, 0.28, 0.11], [92.47, 3.54, 3.22, 11.14, 0.2, 0.04], [110.47, 4.04, 3.16, 11.2, 0.07, 0.0], [127.6, 4.51, 3.13, 9.61, 0.03, 0.0]], "hardest_pull_eV_per_Å": 8.13, "at_a_rise_of_Å": 0.85, "as_SiCl(NH₂)_comes_clear": {"angle_from_the_normal_deg": 13, "kinetic_energy_of_its_sideways_motion_eV": 0.17, "kinetic_energy_of_its_rotation_and_vibration_eV": 1.78, "kinetic_energy_of_the_slab_eV": 2.64, "largest_move_of_an_atom_of_the_slab_Å": 2.16}}, "tests_of_the_method": {"The frozen removal energy in r²SCAN on a shifted 2×2 mesh": {"eV": 8.12, "difference_eV": 0.0, "difference_%": 0.0}}, "structure": {"about": "In Å, with atoms counted from 0.", "cell": [[10.728, 0.0, 0.0], [0.593, 10.854, 0.0], [0.0, 0.0, 24.0]], "symbols": ["Si", "N", "Si", "N", "N", "N", "N", "Si", "N", "Si", "Si", "N", "N", "Si", "N", "Si", "N", "Si", "Si", "Si", "N", "N", "Si", "N", "N", "N", "H", "H", "H", "H", "H", "H", "H", "H", "H", "H", "H", "H", "H", "N", "Si", "Si", "N", "Si", "N", "Si", "N", "N", "Si", "N", "N", "N", "Si", "Si", "N", "Si", "N", "N", "Si", "Si", "Si", "Si", "Si", "Si", "N", "N", "N", "N", "N", "N", "N", "H", "N", "N", "H", "N", "H", "H", "Cl", "H", "H", "Cl", "H", "H", "Si", "Si", "N", "N", "N", "Si", "Si", "Si", "Si", "N", "N", "N", "N", "H", "N", "H", "N", "N", "H", "H", "H", "Cl", "H", "Cl", "H", "H", "H", "H", "H"], "positions": [[1.007, 4.578, 2.898], [3.734, 6.919, 3.282], [5.192, 1.868, 3.478], [8.811, 6.255, 3.483], [3.711, 2.662, 3.536], [5.474, 0.144, 3.553], [0.959, 6.191, 3.706], [7.428, 7.49, 3.714], [8.138, 0.096, 3.828], [2.231, 7.385, 3.867], [4.791, 5.75, 3.882], [10.335, 8.554, 4.019], [1.193, 3.546, 4.276], [10.277, 6.88, 4.401], [3.258, 10.443, 4.433], [10.619, 2.415, 4.501], [6.178, 6.616, 4.522], [6.696, 0.455, 4.708], [2.89, 3.427, 4.774], [9.291, 9.658, 4.783], [6.376, 2.136, 4.84], [7.897, 8.588, 4.904], [8.696, 4.95, 4.914], [9.094, 3.269, 4.985], [3.942, 4.813, 5.137], [2.371, 7.853, 5.543], [3.997, 7.335, 2.398], [3.483, 2.948, 2.589], [6.258, 10.457, 2.727], [11.187, 8.916, 3.608], [8.732, 0.884, 3.606], [2.967, 10.382, 3.474], [10.494, 4.26, 2.169], [2.188, 4.547, 2.0], [5.754, 2.33, 2.18], [6.981, 8.052, 2.418], [1.956, 8.568, 3.009], [5.228, 4.858, 2.786], [10.335, 1.802, 3.178], [0.391, 1.19, 5.483], [2.055, 0.783, 5.514], [3.3, 9.305, 5.757], [9.865, 5.913, 5.782], [7.567, 2.96, 5.808], [7.295, 4.695, 5.948], [6.702, 8.967, 6.153], [4.933, 8.927, 6.288], [3.005, 2.159, 5.928], [6.468, 6.205, 6.227], [9.85, 10.224, 6.464], [7.202, 10.632, 6.305], [2.336, 10.412, 6.737], [10.803, 0.119, 6.814], [1.976, 7.0, 7.161], [7.14, 7.6, 7.155], [8.551, 11.108, 7.283], [8.212, 2.005, 7.158], [0.849, 9.076, 9.423], [3.689, 2.23, 7.507], [4.719, 7.959, 7.752], [4.718, 10.688, 9.252], [9.602, 2.512, 8.182], [7.98, -1.098, 10.137], [7.801, 7.151, 8.705], [5.267, 9.065, 9.022], [7.496, -0.009, 8.925], [10.653, 1.09, 8.274], [8.728, 5.746, 8.41], [2.413, -0.19, 9.442], [8.854, 2.835, 9.699], [2.326, 2.51, 8.532], [7.038, 0.834, 9.27], [9.205, -0.256, 11.02], [8.942, 8.312, 9.299], [9.201, 0.727, 10.745], [4.499, 0.824, 7.945], [5.25, 0.521, 7.315], [5.609, 8.575, 9.848], [6.767, -1.669, 11.735], [8.503, 4.947, 8.998], [9.186, -0.349, 12.03], [5.43, 11.574, 10.97], [10.595, -1.08, 10.074], [7.849, 2.892, 9.816], [4.023, 5.0, 6.854], [10.099, 5.576, 7.425], [10.65, 3.931, 7.816], [4.69, 3.599, 7.545], [3.026, 7.933, 8.171], [10.569, 7.729, 9.309], [1.579, 4.059, 8.308], [2.529, 9.014, 9.439], [1.405, 1.218, 9.231], [11.138, 6.883, 7.909], [10.752, 6.756, 10.754], [0.958, 1.85, 10.796], [1.675, 4.63, 10.026], [9.353, 3.273, 10.463], [6.652, 6.753, 9.886], [6.834, 6.97, 10.857], [2.389, 5.267, 7.331], [5.039, 6.297, 7.215], [9.895, 6.402, 11.167], [2.699, 4.722, 10.294], [1.311, 3.844, 10.591], [2.53, -2.683, 11.263], [4.968, 3.791, 8.527], [4.693, 4.378, 10.666], [1.119, 5.487, 10.294], [1.796, 1.904, 11.381], [0.293, 1.279, 11.31], [11.311, 7.208, 11.476], [6.011, 5.953, 9.84]], "held_atoms": [0, 1, 2, 3, 4, 5, 6, 7, 8, 9, 10, 11, 12, 13, 14, 15, 16, 17, 18, 19, 20, 21, 22, 23, 24, 25, 26, 27, 28, 29, 30, 31, 32, 33, 34, 35, 36, 37, 38], "kicked_atoms": [62, 72, 74, 80, 78], "direction_of_the_kick": [0, 0, 1], "moves_of_over_0.2_Å_by_the_end_of_the_trial_at_17.62_eV": {"N 39": [0.23, 0.18, 0.02], "Si 40": [0.21, 0.07, -0.02], "N 44": [-0.11, 0.0, -0.22], "N 49": [0.14, 0.18, -0.21], "Si 52": [0.15, 0.16, -0.09], "Si 62": [-0.89, -0.68, 5.2], "N 65": [0.57, -0.26, -0.15], "N 67": [-0.19, -0.15, -0.21], "N 69": [-0.09, -0.08, -0.16], "H 71": [0.71, -2.03, -0.16], "N 72": [-0.89, -1.29, 3.07], "H 74": [-1.37, -2.58, 2.5], "N 75": [0.03, 0.14, 0.17], "H 76": [0.08, 0.23, 0.21], "Cl 78": [0.47, -0.2, 5.45], "H 79": [-0.16, -0.13, -0.17], "H 80": [0.08, -0.85, 1.88], "Cl 81": [0.34, -0.54, 0.19], "H 82": [-0.2, 0.3, -0.36], "H 83": [0.06, -0.65, -0.1], "N 94": [-0.19, 0.13, 0.13], "N 95": [-0.24, 0.01, -0.02], "N 96": [0.02, 0.16, 0.13], "H 97": [-0.3, 0.07, -0.16], "H 99": [0.15, 0.5, -0.11], "H 102": [-0.12, -0.14, -0.16], "H 104": [0.09, 0.16, 0.17], "H 108": [0.04, 0.16, 0.15], "H 109": [-0.64, -0.5, 0.2], "H 110": [-0.59, 0.5, -0.44], "H 111": [-0.55, 0.16, 0.28], "H 112": [0.18, 0.14, 0.38]}}, "notes_on_the_results": {"doubts": ["A kick of 11.67 eV already tears Cl off the Si, which stays. So the kick that the Si needs doesn't show how strongly it's held."]}, "run_times": ["r²SCAN relaxation in VASP (113 atoms): 369 s on 32 vCPUs (AMD EPYC).", "single point in VASP (r²SCAN), 6 runs (108 to 113 atoms): 44 to 444 s each on 32 vCPUs (AMD EPYC, Intel Xeon).", "single points of a free atom or molecule in VASP, in several spin states (r²SCAN), 3 runs (5 atoms): 47 to 52 s each on 16 vCPUs (AMD EPYC, Intel Xeon).", "a leg of a r²SCAN trajectory in VASP, 10 runs (113 atoms): 597 to 4,773 s each on 32 vCPUs (AMD EPYC, Intel Xeon).", "single points in VASP (r²SCAN, r²SCAN+rVV10, PBEsol, RPBE), 2 runs (108 to 113 atoms): 110 to 126 s each on 32 vCPUs (AMD EPYC).", "single points of a free atom or molecule in VASP, in several spin states (r²SCAN, r²SCAN+rVV10, PBEsol, RPBE) (5 atoms): 90 s on 16 vCPUs (Intel Xeon).", "r²SCAN single point in VASP, with Bader's charges by critic2 (113 atoms): 71 s on 32 vCPUs (AMD EPYC).", "single points in VASP (r²SCAN, HSE06), 2 runs (108 to 113 atoms): 315 to 490 s each on 32 vCPUs (AMD EPYC).", "single points of a free atom or molecule in VASP, in several spin states (r²SCAN, HSE06) (5 atoms): 120 s on 16 vCPUs (AMD EPYC)."]}